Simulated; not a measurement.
{"formula": "MgZnTe2", "space_group": "Pmc2_1", "property": "orbital make-up of the electronic states", "method": {"name": "r²SCAN+rVV10, with Löwdin's projections of the states", "program": "our DFT code", "known_error": "In our tests on 61 crystals, our DFT code and VASP agreed within 0.05 eV on a centre and 1 point on a share nine times in ten, but another choice of orbitals often changes a share by 10 to 60% of itself, and typically moves a centre by 0.1 eV, or by 0.3 for an early metal's d and 0.7 for a metal's p."}, "notes": ["Our DFT code projects the states on free atoms' orbitals, made orthogonal by Löwdin's method, and our own script averages over energy, so counts and shares are approximate.", "A shell's centre is the mean energy of the middle 80% of its filled states, over all its element's atoms, and its marks are the means around their 10% and 90% points. Its count includes its share of the bonds, so a formally empty shell has one too.", "In our tests against measurement (in arXiv:1505.05245 and arXiv:2007.11150), r²SCAN put the d states of Zn and Cd 1.6 to 3.2 eV too high.", "Energies are from the valence-band top, and states are counted down to −17 eV. A shell may have gaps between its marks, so its centre is a mean and needn't be a level. Weight in a distant band can pull a mark far out, and the centre too.", "The shares of the highest filled and the lowest empty state are means over any states that are degenerate with them. Those within 0.3 eV can differ, since a flatter band nearby can outweigh that state.", "These states are calculated without spin–orbit coupling, which would split Te 5p.", "The remaining notes are on the crystal's structure and ground state.", "The gap in r²SCAN+rVV10 is typically 20 to 30% too narrow, by our tests.", "With spin–orbit coupling a gap in r²SCAN+rVV10 is usually too narrow, so it needn't be nearer the real one than the gap without."], "caution": "Some of these results are doubtful; see the notes after them.", "values": {"filled_shells": {"Zn 3d": {"electrons_per_atom": 10.0, "centre_eV": -6.56, "lower_mark_eV": -6.7, "upper_mark_eV": -6.4}, "Te 5s": {"electrons_per_atom": 1.9, "centre_eV": -10.58, "lower_mark_eV": -11.0, "upper_mark_eV": -8.7}, "Te 5p": {"electrons_per_atom": 5.2, "centre_eV": -1.92, "lower_mark_eV": -4.0, "upper_mark_eV": -0.7}}, "shares_within_0.3_eV_of_the_valence_band_top_percent": {"Te 5p": 95, "Zn 3d": 2, "the rest": 3}, "shares_within_0.3_eV_of_the_conduction_band_bottom_percent": {"Te 5s": 17, "Te 5p": 16, "the rest": 67}, "shares_of_the_highest_filled_state_percent": {"Te 5p": 96, "Zn 3d": 2, "the rest": 2}, "shares_of_the_lowest_empty_state_percent": {"Te 5s": 23, "Te 5p": 9, "the rest": 69}}, "structure": {"cell": {"a": 4.402, "b": 7.691, "c": 7.265}, "sites": [["Mg", "2a", 0, 0.1698, 0], ["Zn", "2b", 0.5, 0.3372, 0.4986], ["Te", "2a", 0, 0.1757, 0.3836], ["Te", "2b", 0.5, 0.3449, 0.8629]], "relaxed_in": "r²SCAN+rVV10", "starting_structure": "a calculated one from the Alexandria database"}, "ground_state": {"method": "r²SCAN+rVV10", "program": "our DFT code", "energy_above_hull_meV_per_atom": 21, "magnetic_order": "none"}, "notes_on_the_results": {"notes": ["The rest of the states lies in shells that aren't named, such as most elements' outer s, or in no orbital, as between the atoms. At the conduction-band bottom it is so large that the named shells are a poor description. Most metals' empty p shells aren't projected on, so their neighbours' counts and shares take in part of that weight."]}, "run_times": {"this_property": ["Our DFT code, r²SCAN+rVV10 single point with density of states (8 atoms, 96 k-points, 832-point k-mesh for the density of states): 37 s on 16 vCPUs (AMD EPYC)."]}}